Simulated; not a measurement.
{"formula": "CsF", "space_group": "Pm-3m", "property": "spin–orbit splittings at the band edges", "method": {"name": "r²SCAN with spin–orbit coupling", "program": "dft", "known_error": "In our tests on 11 semiconductors with no atom heavier than tellurium, r²SCAN's split-off energies were typically 5% under the measured ones (in Carrier and Wei, arXiv:cond-mat/0403409), while its gaps are usually too narrow, and its spin splittings have had only one test against measurement (Sakano et al., arXiv:1205.3005)."}, "notes": ["The bands, and so the gap, were made self-consistent with spin–orbit coupling, with no atom moved.", "The crystal has an inversion, which with time reversal keeps every level twofold, so no band's spins are split.", "The remaining notes are on the crystal's structure and ground state.", "A real form can lie above another if it is made at high pressure or temperature. DFT can also misrank two forms, as r²SCAN puts rutile above anatase, and hcp Co above bcc.", "The gap of a halide in r²SCAN is typically 25 to 35% too narrow, by our tests."], "structure": {"cell": {"a": 3.635}, "sites": [["Cs", "1a", 0, 0, 0], ["F", "1b", 0.5, 0.5, 0.5]], "relaxed_in": "r²SCAN", "starting_structure": "a calculated one from the Materials Project"}, "values": {"r²SCAN_gap_without_the_coupling_eV": 6.75, "r²SCAN_gap_with_the_coupling_eV": 6.69, "valence_top_at": "Γ", "conduction_bottom_at": "Γ", "valence_split_off_energy_eV": 0.17, "valence_spin_splitting_meV": 0, "valence_spin_splitting_coefficient_α_eV_Å": 0, "conduction_spin_splitting_meV": 0, "conduction_spin_splitting_coefficient_α_eV_Å": 0}, "measured": ["Measured on CsF (rock salt, Fm-3m): band gap 9.8 eV (mostly low-temperature values).", "Measured on CsF (rocksalt, Fm-3m): band gap 9.9 eV."], "ground_state": {"method": "r²SCAN", "program": "dft", "energy_above_hull_meV_per_atom": 72, "magnetic_order": "none"}, "notes_on_the_results": {"notes": ["Without the coupling, the valence edge at Γ is a threefold level. With it, the edge there is fourfold, counting spins, and a twofold level lies 165 meV lower, which is the split-off energy.", "Without the coupling, the conduction edge isn't a threefold level that lies clear of the other bands, so it gets no split-off energy.", "The remaining notes are on the crystal's structure and ground state.", "The crystal lies 72 meV per atom above another structure of this formula, a measured one (COD 9008621) in space group Fm-3m."]}, "run_times": {"this_property": ["r²SCAN+SOC single point with band energies (2 atoms, 256 k-points, with a search for the band edges over many further k-points): 5 s on 4 vCPUs (AMD EPYC)."]}}